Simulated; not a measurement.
{"step": "Al(CH3CH(CH2)CH3)2Cl* → Al(CH3CH(CH2)CH3)2* + Cl*", "abbreviations": {"CH3CH(CH2)CH3": "isobutyl, C4H9"}, "face": "D0₂₃-ZrAl₃(110)", "about": "Part of a network of reactions for the thermal atomic layer deposition of ZrAl3 on itself. The slab was cut from the crystal at rev-vdW-DF2's lattice (a = 4.007, c = 17.296 Å), and is 8.6 Å thick, with its lowest 57% of atoms held and Al outermost. In rev-vdW-DF2 it had the lowest surface energy of 26 endings of 5 low-index faces that aren't polar, each in its smallest cell, at chemical potentials midway between those of the film's equilibria with its two neighbouring solids. In rev-vdW-DF2's tests of this slab with Cl, CO and an adatom, a finer k-mesh than the energies' moved an energy of adsorption by up to 0.03 eV (1.9%), a wider cell (where the site was the same) by 0.01 eV (0.7%), and more held layers by 0.05 eV (3.6%), where the percentages are of those energies' mean size. The film is taken to be this form of the crystal, though it may grow in another, or be amorphous.", "method": "Plane-wave PAW DFT in our DFT code. rev-vdW-DF2 made the structures and vibrations, from starts that learned potentials proposed, and r²SCAN+rVV10, optB88-vdW and RPBE are single points on those structures. optB88-vdW is close kin to rev-vdW-DF2, so their agreement shows little, and RPBE has no dispersion, so it binds large fragments too weakly. A star marks what is adsorbed. Each fragment is alone in its cell on a clean face, where a film that grows is crowded and rough. Energies are electronic, with no zero-point energy unless they say so. The slab is Al110Zr30, with its lowest 80 atoms held, in a cell of 2.45 nm² by 27.5 Å, with a dipole correction. Its k-mesh is 2×2 shifted for structures and 2×2 shifted for energies, which are extrapolated from a Gaussian smearing of 0.2 eV. Each energy had a search for lower electronic states. rev-vdW-DF2's also tested for a magnet, and the other methods have spin only where it found one. Wavenumbers are with the slab held still, so by the reduced mass the stretch of a bond to one of its atoms is too low, by up to about half where that atom is much the lighter. Reactants and products are each at their lowest found, and apart, from runs that aren't among those timed here. Free molecules and solids were relaxed in rev-vdW-DF2 too, in cells and meshes of their own, and each method has one cutoff for them and the slab. Atoms count as bonded within 1.22 times the sum of their covalent radii plus 0.1 Å, and hollows of different stacking aren't told apart.", "search": "The learned potential PET-MAD began 18 scans and 40 guesses with the bonds half made, and refined the lowest, which it also tried at 24 other places. Another learned potential climbed from 32 copies of the lowest tops. DFT tried 5 of the lowest paths, and a lower one may exist. Moves between sites and conformers are taken to be faster than the step. One calculator jumped between all these structures, which is the likely cause of any warning on its trajectory's energy.", "known_errors": ["Against 15 barriers of small molecules on Ru, Rh, Ir and NiAl, derived from measurements (three are those of functionals that match molecular beams, one of them RPBE), the mean absolute error was 0.41 eV (46% of the mean size) in rev-vdW-DF2, 0.50 (55%) in r²SCAN+rVV10, 0.35 (39%) in optB88-vdW and 0.16 (18%) in RPBE. On average rev-vdW-DF2 put the 7 from the gas 0.56 eV (77%) too low, the 5 splittings on the surface 0.29 eV (31%) too low and the 3 recombinations 0.28 eV (22%) too high. In rev-vdW-DF2, 29 differences between them of over 0.2 eV (0.87 on average) were 58% off, and 86% had the right sign. So rev-vdW-DF2 missed our pass mark (0.2 eV and 25%, with differences under 50% off and 85% right in sign). RPBE met it. Trends between faces are barely tested. No measured case had a halogen, a precursor or a large ligand, or was on Mo or a silicide.", "In all 26 whole reactions that were checked against tabulated enthalpies (of metal halides, carbonyls and RuO₄), all four methods put the way from the gaseous precursor to the film too far uphill, by a mean 1.6 to 1.9 eV a molecule (47% to 57% of the mean size). Their spread doesn't show this error, and how it's shared among the steps is unknown.", "A random 162 steps were searched again on PET-MAD alone, about three times as hard and from another seed. In rev-vdW-DF2 its top was over 0.1 eV lower (about 14% of a typical barrier) in 24, and that much higher in 11. Only 10 of the lower ones were converged saddles that lead to the products, and those were at most 0.5 eV lower.", "As a test of the program alone, VASP made r²SCAN+rVV10 single points on the same structures for 1099 steps of smaller fragments without spin. Its barriers differed from our DFT code's by a mean 0.004 eV (0.6% of their mean size), and by at most 0.03."], "outcome": "The top is a saddle that was converged on DFT's forces, with a negative curvature along its mode. DFT relaxations from its two sides gave the structures before and after it. Those could stop at 0.05 eV/Å, so either may be a shelf and no true minimum.", "top_above_the_reactants_eV": {"r²SCAN+rVV10": 0.15, "optB88-vdW": 0.13, "RPBE": 0.07}, "top_above_the_free_molecule_eV": {"r²SCAN+rVV10": -1.62, "optB88-vdW": -1.54, "RPBE": -0.09, "signs": "agree"}, "reaction_energy_eV": {"rev-vdW-DF2": -0.13, "r²SCAN+rVV10": -0.09, "optB88-vdW": -0.09, "RPBE": -0.24, "range": "0.15 eV, 109% of their mean size (0.04 eV without RPBE)", "signs": "agree"}, "rates": {"about": "By transition-state theory, at kT/h over the highest in free energy of the top and the two sides, with no tunnelling, diffusion or count of equivalent paths. Where two fragments meet, a constant is per site, and is to be multiplied by both coverages. The adsorbate's atoms vibrate harmonically on a rigid slab, with imaginary modes and those under 50 cm⁻¹ raised to that, which understates the entropy of what is loosely bound.", "°C": [200, 300, 400], "forward": {"rev-vdW-DF2_zero_point_change_to_the_top_eV": -0.01, "rev-vdW-DF2_prefactor_over_the_top_at_300_°C_per_s": "6.0e+12", "log10_rate_constant_per_s": {"rev-vdW-DF2": [11.6, 11.8, 12.0], "r²SCAN+rVV10": [11.2, 11.5, 11.7], "optB88-vdW": [11.5, 11.7, 11.9], "RPBE": [12.2, 12.3, 12.4], "range": [1.0, 0.8, 0.7], "range_without_RPBE": [0.4, 0.3, 0.3]}}, "backward": {"rev-vdW-DF2_zero_point_change_to_the_top_eV": 0.01, "rev-vdW-DF2_prefactor_over_the_top_at_300_°C_per_s": "2.6e+12", "log10_rate_constant_per_s": {"rev-vdW-DF2": [9.7, 10.1, 10.5], "r²SCAN+rVV10": [9.7, 10.2, 10.5], "optB88-vdW": [9.9, 10.4, 10.7], "RPBE": [9.0, 9.6, 10.1], "range": [0.9, 0.8, 0.6], "range_without_RPBE": [0.2, 0.3, 0.2]}}, "from_the_gas": {"about": "Of an ideal gas that is trapped at every collision, and then either leaves or takes this step, on 15 sites a nm².", "collisions_per_site_and_s_at_10_Pa": [6100.0, 5500.0, 5100.0], "log10_chance_per_collision": {"rev-vdW-DF2": [0.0, 0.0, 0.0], "r²SCAN+rVV10": [0.0, 0.0, 0.0], "optB88-vdW": [0.0, 0.0, 0.0], "RPBE": [-5.7, -5.7, -5.7], "range": [5.7, 5.7, 5.7], "range_without_RPBE": [0.0, 0.0, 0.0]}}}, "in_rev-vdW-DF2": {"apart": {"Al(CH3CH(CH2)CH3)2Cl*": "Al to 3 Al and 1 Zr; C to 1 Al; Cl to 1 Al", "Al(CH3CH(CH2)CH3)2*": "Al to 3 Al and 1 Zr; C to 1 Al", "Cl*": "Cl to 2 Al"}, "along_the_path": {"before": {"parting_Al1–Cl28_Å": 2.42, "bonded": "Al to 3 Al and 1 Zr; C to 1 Al; Cl to 1 Al"}, "top": {"eV_against_the_top_on_the_structures_mesh": 0.0, "parting_Al1–Cl28_Å": 3.19, "bonded": "Al to 3 Al and 1 Zr; C to 1 Al; Cl to 1 Al"}, "after": {"eV_against_the_top_on_the_structures_mesh": -0.15, "parting_Al1–Cl28_Å": 3.83, "bonded": "Al to 3 Al and 1 Zr; C to 1 Al; Cl to 2 Al"}}, "at_the_top": {"bonds_to_the_slab_Å": {"Al1–Al(s)": [2.66, 2.93, 3.07], "Al1–Zr(s)": [2.84], "C15–Al(s)": [2.22], "Cl28–Al(s)": [2.26]}, "own_bonds_Å": {"Al1–C2": 2.0, "Al1–C15": 2.26, "C15–C18": 1.55}, "bader_charge_e": -1.28, "bader_charges_e": {"Al1": 1.12, "C2": -0.65, "C5": 0.07, "C7": 0.01, "C11": 0.03, "C15": -0.85, "C18": 0.08, "C20": 0.03, "C24": 0.01, "Cl28": -0.83}, "work_function_eV": {"clean": 4.21, "with_it": 4.13}, "d_band_centre_of_the_bonded_atoms_when_clean_eV": 1.24, "largest_move_of_a_slab_atom_Å": 0.22, "wavenumbers_cm-1": "52i 30 47 53 62 64 73 82 96 102 124 143 183 201 215 237 247 252 253 271 296 346 373 381 403 418 490 567 594 633 796 808 890 903 918 933 940 943 987 1004 1048 1054 1142 1145 1155 1163 1184 1193 1295 1302 1304 1320 1340 1346 1361 1363 1369 1383 1421 1429 1434 1435 1445 1446 1448 1451 2792 2833 2871 2899 2904 2909 2921 2922 2928 2936 2965 2967 2986 2988 2991 2993 2995 3002", "structure_Å": "Al1 0.00 0.00 1.32; C2 0.88 -0.70 2.97; H3 0.29 -0.41 3.87; H4 1.81 -0.09 3.02; C5 1.26 -2.18 3.05; H6 1.64 -2.49 2.05; C7 0.05 -3.06 3.38; H8 -0.77 -2.92 2.66; H9 -0.35 -2.80 4.38; H10 0.32 -4.13 3.39; C11 2.40 -2.43 4.04; H12 2.68 -3.49 4.07; H13 2.09 -2.13 5.06; H14 3.29 -1.84 3.78; C15 -0.10 2.12 2.09; H16 0.91 1.88 2.50; H17 0.03 3.19 1.81; C18 -1.14 2.10 3.23; H19 -1.36 1.06 3.52; C20 -0.57 2.81 4.47; H21 -1.28 2.78 5.31; H22 0.36 2.33 4.81; H23 -0.35 3.86 4.25; C24 -2.46 2.74 2.82; H25 -2.31 3.80 2.53; H26 -3.19 2.73 3.65; H27 -2.93 2.21 1.98; Cl28 -2.93 -0.92 2.19; Zr(s) -0.12 -0.50 -1.47; Al(s) -2.34 -1.57 0.10; Al(s) -0.26 2.22 -0.12; Al(s) 2.31 0.65 -0.37"}}, "notes": ["Whatever has over nine atoms other than H is in a wider cell than the rest. Each energy is taken against its own cell's clean slab.", "No barrier was sought between the gas and its adsorbed state."], "run_times": ["a search for a fragment's poses with the learned potential PET-MAD (168 atoms): 1,544 s on 16 vCPUs (Intel Xeon).", "a search for a step's saddles with the learned potential PET-MAD (168 atoms): 1,344 s on 16 vCPUs (AMD EPYC).", "rev-vdW-DF2 search for a saddle and its ends in our DFT code, with the learned potential PET-MAD choosing the steps, 2 runs (168 atoms): 3,859 to 5,742 s each on 16 vCPUs (Intel Xeon).", "rev-vdW-DF2 relaxation of a slab in our DFT code (140 atoms): 65 s on 16 vCPUs (AMD EPYC).", "rev-vdW-DF2 single point on a slab in our DFT code, with a search for lower electronic states, 3 runs (140 to 168 atoms): 54 to 376 s each on 16 vCPUs (AMD EPYC).", "r²SCAN+rVV10 single point on a slab in our DFT code, with a search for lower electronic states, 2 runs (140 to 168 atoms): 194 to 318 s each on 16 vCPUs (AMD EPYC, Intel Xeon).", "optB88-vdW single point on a slab in our DFT code, with a search for lower electronic states, 2 runs (140 to 168 atoms): 72 to 87 s each on 16 vCPUs (AMD EPYC, Intel Xeon).", "RPBE single point on a slab in our DFT code, with a search for lower electronic states, 2 runs (140 to 168 atoms): 33 to 53 s each on 16 vCPUs (AMD EPYC).", "searches for saddles and their ends with a learned potential, and not DFT (168 atoms): 11 s on one shared H100.", "rev-vdW-DF2 force constants of an adsorbate by finite differences in our DFT code, 5 runs (168 atoms): 1,028 to 5,518 s each on 16 vCPUs (AMD EPYC, Intel Xeon)."]}